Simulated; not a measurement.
{"series": "Permittivity and gap: rutile TiO₂ with 2 Y for Ti and 1 O vacancy in 8 formula units, in the lowest arrangement found, as a (001) film under biaxial strain", "what_changes": "the strain", "about": "These values are gathered from the members' own records, and the series may have further members that aren't given here. A pair of members is compared in the methods that have both. The methods disagree on it if two put it in opposite orders, each by more than any stated margin, and it's otherwise too close to tell if one is within that margin. Signs are counted likewise. A percentage is null where the mean size is within the margin. Agreement between methods doesn't show that they're right.", "quantities": [{"quantity": "1000 over the static permittivity normal to the film", "methods_and_checks": ["DFT in VASP at 0 K, in small ordered cells, from structures that the learned potential PET-MAD proposed. Each functional has its own relaxations. A ferroelectric cell's permittivity is that of one frozen domain. So a dopant or strain that makes it more polar can lower it here, and yet raise it at room temperature, by bringing the Curie point nearer. No such permittivity has a check against measurements. Of the checks against measurements that bear on such cells, r²SCAN+rVV10 passed 1 and missed 4, as the members' records say. It missed the check of changes with doping and alloying. A doped cell is one arrangement in one shape of cell, either of which can decide the sign of a change. Undoped rutile TiO₂ is much too soft here. Its permittivity in r²SCAN+rVV10 is about 270 along a and 440 along c, against a measured 90 and 167 at room temperature, and 115 and 251 at 4 K (Samara and Peercy). So it probably turns polar too readily with strain or dopants. In PBEsol even the stress-free crystal distorts, by its vibration at (½, ½, ¼), which the real one doesn't."], "members": [{"member": "−2%", "note": "As the cell repeats, its added Y atoms form endless sheets of sites under 4.7 Å apart. By formal charges, its ions' shifts give a polarisation in µC/cm² of 12 in r²SCAN+rVV10, 12.2 in PBEsol and 10.9 in the LDA. In the LDA a direction is too flat to resolve, so the value may be as low as 0. Its own record lists a doubt.", "r²SCAN+rVV10": 18.2, "PBEsol": 17.3, "LDA": 14.9}, {"member": "0%", "note": "As the cell repeats, its added Y atoms form endless sheets of sites under 4.7 Å apart. By formal charges, its ions' shifts give a polarisation in µC/cm² of 10.5 in r²SCAN+rVV10, 10.3 in PBEsol and 9.7 in the LDA.", "r²SCAN+rVV10": 22.5, "PBEsol": 22.1, "LDA": 25.2}, {"member": "+2%", "note": "As the cell repeats, its added Y atoms form endless sheets of sites under 4.7 Å apart. By formal charges, its ions' shifts give a polarisation in µC/cm² of 8.5 in r²SCAN+rVV10, 7.8 in PBEsol and 7.7 in the LDA.", "r²SCAN+rVV10": 25.4, "PBEsol": 25.1, "LDA": 28.1}], "agreement": {"margin": 0.4, "all methods": {"on_each_member's_sign": {"agree": 3, "disagree": 0}, "on_each_pair's_order": {"agree": 3, "disagree": 0}}, "PBEsol against r²SCAN+rVV10": {"on_each_member's_sign": {"agree": 3, "disagree": 0}, "on_each_pair's_order": {"agree": 3, "disagree": 0}, "mean_difference": -0.533, "mean_absolute_difference_as_percent_of_the_mean_size": 2.4, "mean_absolute_difference_in_changes_between_members_as_percent_of_their_mean_size": 8.3}, "LDA against r²SCAN+rVV10": {"on_each_member's_sign": {"agree": 3, "disagree": 0}, "on_each_pair's_order": {"agree": 3, "disagree": 0}, "mean_difference": 0.7, "mean_absolute_difference_as_percent_of_the_mean_size": 13.2, "mean_absolute_difference_in_changes_between_members_as_percent_of_their_mean_size": 83.3}}}, {"quantity": "1000 over the mean static permittivity", "methods_and_checks": ["DFT in VASP at 0 K, in small ordered cells, from structures that the learned potential PET-MAD proposed. Each functional has its own relaxations. A ferroelectric cell's permittivity is that of one frozen domain. So a dopant or strain that makes it more polar can lower it here, and yet raise it at room temperature, by bringing the Curie point nearer. No such permittivity has a check against measurements. Of the checks against measurements that bear on such cells, r²SCAN+rVV10 passed 1 and missed 4, as the members' records say. It missed the check of changes with doping and alloying. A doped cell is one arrangement in one shape of cell, either of which can decide the sign of a change. Undoped rutile TiO₂ is much too soft here. Its permittivity in r²SCAN+rVV10 is about 270 along a and 440 along c, against a measured 90 and 167 at room temperature, and 115 and 251 at 4 K (Samara and Peercy). So it probably turns polar too readily with strain or dopants. In PBEsol even the stress-free crystal distorts, by its vibration at (½, ½, ¼), which the real one doesn't."], "members": [{"member": "−2%", "note": "As the cell repeats, its added Y atoms form endless sheets of sites under 4.7 Å apart. By formal charges, its ions' shifts give a polarisation in µC/cm² of 12 in r²SCAN+rVV10, 12.2 in PBEsol and 10.9 in the LDA. In the LDA a direction is too flat to resolve, so the value may be as low as 0. Its own record lists a doubt.", "r²SCAN+rVV10": 23.1, "PBEsol": 23.8, "LDA": 17.9}, {"member": "0%", "note": "As the cell repeats, its added Y atoms form endless sheets of sites under 4.7 Å apart. By formal charges, its ions' shifts give a polarisation in µC/cm² of 10.5 in r²SCAN+rVV10, 10.3 in PBEsol and 9.7 in the LDA.", "r²SCAN+rVV10": 29.1, "PBEsol": 28.3, "LDA": 30.8}, {"member": "+2%", "note": "As the cell repeats, its added Y atoms form endless sheets of sites under 4.7 Å apart. By formal charges, its ions' shifts give a polarisation in µC/cm² of 8.5 in r²SCAN+rVV10, 7.8 in PBEsol and 7.7 in the LDA.", "r²SCAN+rVV10": 27.0, "PBEsol": 25.7, "LDA": 29.4}], "agreement": {"margin": 0.4, "all methods": {"on_each_member's_sign": {"agree": 3, "disagree": 0}, "on_each_pair's_order": {"agree": 3, "disagree": 0}}, "PBEsol against r²SCAN+rVV10": {"on_each_member's_sign": {"agree": 3, "disagree": 0}, "on_each_pair's_order": {"agree": 3, "disagree": 0}, "mean_difference": -0.467, "mean_absolute_difference_as_percent_of_the_mean_size": 3.5, "mean_absolute_difference_in_changes_between_members_as_percent_of_their_mean_size": 33.3}, "LDA against r²SCAN+rVV10": {"on_each_member's_sign": {"agree": 3, "disagree": 0}, "on_each_pair's_order": {"agree": 3, "disagree": 0}, "mean_difference": -0.367, "mean_absolute_difference_as_percent_of_the_mean_size": 11.7, "mean_absolute_difference_in_changes_between_members_as_percent_of_their_mean_size": 126.7}}}, {"quantity": "the permittivity between fields of ±1 MV/cm normal to the film", "methods_and_checks": ["DFT in VASP at 0 K, in small ordered cells, from structures that the learned potential PET-MAD proposed. Each functional has its own relaxations. Of the checks against measurements that bear on such cells, r²SCAN+rVV10 passed none and missed 1, as the members' records say. A doped cell is one arrangement in one shape of cell, either of which can decide the sign of a change."], "members": [{"member": "−2%", "note": "As the cell repeats, its added Y atoms form endless sheets of sites under 4.7 Å apart. Its own record lists a doubt.", "r²SCAN+rVV10": 55.2, "PBEsol": 57.8, "LDA": 62.2}, {"member": "0%", "note": "As the cell repeats, its added Y atoms form endless sheets of sites under 4.7 Å apart.", "r²SCAN+rVV10": 44.4, "PBEsol": 45.4, "LDA": 39.5}, {"member": "+2%", "note": "As the cell repeats, its added Y atoms form endless sheets of sites under 4.7 Å apart.", "r²SCAN+rVV10": 39.3, "PBEsol": 39.7, "LDA": 35.4}], "agreement": {"margin": 1.7, "all methods": {"on_each_member's_sign": {"agree": 3, "disagree": 0}, "on_each_pair's_order": {"agree": 3, "disagree": 0}}, "PBEsol against r²SCAN+rVV10": {"on_each_member's_sign": {"agree": 3, "disagree": 0}, "on_each_pair's_order": {"agree": 3, "disagree": 0}, "mean_difference": 1.33, "mean_absolute_difference_as_percent_of_the_mean_size": 2.9, "mean_absolute_difference_in_changes_between_members_as_percent_of_their_mean_size": 13.8}, "LDA against r²SCAN+rVV10": {"on_each_member's_sign": {"agree": 3, "disagree": 0}, "on_each_pair's_order": {"agree": 3, "disagree": 0}, "mean_difference": -0.6, "mean_absolute_difference_as_percent_of_the_mean_size": 11.4, "mean_absolute_difference_in_changes_between_members_as_percent_of_their_mean_size": 74.8}}}, {"quantity": "the gap, in eV", "methods_and_checks": ["DFT in VASP at 0 K, in small ordered cells, from structures that the learned potential PET-MAD proposed. Each functional has its own relaxations, but for the hybrids and any G₀W₀, which are on the r²SCAN+rVV10 structures. Of the checks against measurements that bear on such cells, HSE06 passed 1 and missed none, as the members' records say. A doped cell is one arrangement in one shape of cell, either of which can decide the sign of a change."], "members": [{"member": "−2%", "note": "As the cell repeats, its added Y atoms form endless sheets of sites under 4.7 Å apart. Its own record lists a doubt.", "r²SCAN+rVV10": 2.99, "PBEsol": 2.59, "LDA": 2.51, "HSE06": 4.21, "dielectric-dependent hybrid": 4.29}, {"member": "0%", "note": "As the cell repeats, its added Y atoms form endless sheets of sites under 4.7 Å apart.", "r²SCAN+rVV10": 2.96, "PBEsol": 2.57, "LDA": 2.54, "HSE06": 4.18, "dielectric-dependent hybrid": 4.26}, {"member": "+2%", "note": "As the cell repeats, its added Y atoms form endless sheets of sites under 4.7 Å apart.", "r²SCAN+rVV10": 2.95, "PBEsol": 2.58, "LDA": 2.55, "HSE06": 4.16, "dielectric-dependent hybrid": 4.25}], "agreement": {"margin": 0.02, "all methods": {"on_each_member's_sign": {"agree": 3, "disagree": 0}, "on_each_pair's_order": {"agree": 0, "disagree": 2, "too_close_to_tell": 1}}, "PBEsol against r²SCAN+rVV10": {"on_each_member's_sign": {"agree": 3, "disagree": 0}, "on_each_pair's_order": {"agree": 0, "disagree": 0, "too_close_to_tell": 3}, "mean_difference": -0.387, "mean_absolute_difference_as_percent_of_the_mean_size": 13.0, "mean_absolute_difference_in_changes_between_members_as_percent_of_their_mean_size": 75.0}, "LDA against r²SCAN+rVV10": {"on_each_member's_sign": {"agree": 3, "disagree": 0}, "on_each_pair's_order": {"agree": 0, "disagree": 2, "too_close_to_tell": 1}, "mean_difference": -0.433, "mean_absolute_difference_as_percent_of_the_mean_size": 14.6, "mean_absolute_difference_in_changes_between_members_as_percent_of_their_mean_size": 200.0}, "HSE06 against r²SCAN+rVV10": {"on_each_member's_sign": {"agree": 3, "disagree": 0}, "on_each_pair's_order": {"agree": 2, "disagree": 0, "too_close_to_tell": 1}, "mean_difference": 1.22, "mean_absolute_difference_as_percent_of_the_mean_size": 41.0, "mean_absolute_difference_in_changes_between_members_as_percent_of_their_mean_size": 25.0}, "dielectric-dependent hybrid against r²SCAN+rVV10": {"on_each_member's_sign": {"agree": 3, "disagree": 0}, "on_each_pair's_order": {"agree": 2, "disagree": 0, "too_close_to_tell": 1}, "mean_difference": 1.3, "mean_absolute_difference_as_percent_of_the_mean_size": 43.8, "mean_absolute_difference_in_changes_between_members_as_percent_of_their_mean_size": 0.0}}}]}